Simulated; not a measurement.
{"formula": "AgScI4", "space_group": "P2/m", "property": "relaxed structure and formation energy", "method": {"name": "r²SCAN+rVV10", "program": "our DFT code", "known_error": "On layered crystals in our tests, it missed measured formation enthalpies by 0.08 eV per atom and volumes by 1.9% on average. Its competing phases and elements may have used any of our builds. Put on one zero, their energies agreed within 0.13 meV per atom in nine of ten, but about one magnetic run in fifty ended in another state."}, "notes": ["The values with spin–orbit coupling rest on a further run, with no atom moved. All the others leave it out. In our tests on six compounds, our DFT code and VASP differed by 0.01 eV per atom on average in the coupling's effect on the formation energy.", "The hull is built from a list of measured and predicted phases of these elements, in the same method. Most of those were relaxed by a learned potential and then loosely by DFT, which in a few left the potential's cell as it was.", "In our tests the cohesive energies of 22 transition metals missed by 0.4 eV per atom on average, and a compound carries its elements' errors in proportion.", "A label such as I1 counts that element's sites, in the structure's order.", "The formation energy is relative to fcc Ag, hcp Sc (ferromagnetic in r²SCAN+rVV10, unlike the real metal; the moments lower that metal by about 40 meV per Sc atom) and solid I₂.", "Our list of phases has no other structure of this formula, so none was compared.", "r²SCAN+rVV10 puts Cu's and Ag's filled d levels too high, so such a compound's gap is typically 1 to 2 eV too narrow, and can close."], "structure": {"cell": {"a": 6.804, "b": 4.17, "c": 7.388, "beta": 90.92}, "sites": [["Ag", "1a", 0, 0, 0], ["Sc", "1f", 0, 0.5, 0.5], ["I", "2m", 0.253, 0, 0.6533], ["I", "2n", 0.242, 0.5, 0.1849]], "relaxed_in": "r²SCAN+rVV10", "before_relaxation": {"source": "a calculated one from the Alexandria database", "space_group": "P2/m", "cell": {"a": 7.388, "b": 4.213, "c": 7.686, "beta": 92.38}, "sites": [["Ag", "1a", 0, 0, 0], ["Sc", "1f", 0, 0.5, 0.5], ["I", "2m", 0.2384, 0, 0.6456], ["I", "2n", 0.211, 0.5, 0.1919]]}}, "values": {"formation_energy_eV_per_atom": -1.018, "energy_above_hull_meV_per_atom": 30, "cohesive_energy_eV_per_atom": 3.22, "band_gap_eV": 1.11, "gap_is_direct": true, "least_direct_gap_eV": 1.11, "density_g_per_cm3": 5.23, "volume_Å3_per_atom": 34.93, "magnetic_order": "none", "formation_energy_with_spin_orbit_eV_per_atom": -1.001, "band_gap_with_spin_orbit_eV": 1.05, "least_direct_gap_with_spin_orbit_eV": 1.05, "dimensions_of_bonding": 2, "is_polar": false, "nearest_neighbours_Å": {"Sc–I": 2.87, "Ag–I": 2.98}, "neighbours": {"Ag": "6 I (4 at 2.98 and 2 at 3.11 Å) [AgI₆ octahedron, angles 86 to 94°]", "Sc": "6 I (2 at 2.87 and 4 at 2.92 Å) [ScI₆ octahedron]", "I1": "2 Sc at 2.92 Å and 1 Ag at 3.11 Å", "I2": "1 Sc at 2.87 Å and 2 Ag at 2.98 Å"}, "lowest_mixture_of_other_formulas": [{"formula": "ScI3", "space_group": "R-3", "share_of_atoms": 0.667, "formation_energy_eV_per_atom": -1.437, "structure_is_by_analogy": true}, {"formula": "AgI", "space_group": "P6_3mc", "share_of_atoms": 0.333, "formation_energy_eV_per_atom": -0.269, "structure_is_from": "the Materials Project"}], "energy_above_that_mixture_meV_per_atom": 30}, "notes_on_the_results": {"notes": ["DFT reaches this structure both by itself and after a learned potential has taken the relaxation's first steps. No distortion of lower symmetry was looked for, except any that an order of spins or orbitals brings, so the crystal may be unstable against one.", "Through its 6 I, Ag shares edges with 2 Ag and 4 Sc. Through its 6 I, Sc shares edges with 4 Ag and 2 Sc.", "The strongest bonds, judged by their lengths, form layers, and the shortest contact between those is I–I at 4.08 Å.", "No lower state came from starting with parallel or opposed spins.", "The band gap is direct, at the zone-boundary point k = (0, 0, 0.5). The conduction bands are as low at Γ, to within 0.01 eV. Here k is in the reciprocal axes of the conventional cell."]}, "run_times": {"relaxation_and_ground_state": ["The learned potential PET-MAD, first guess at the structure, which DFT may not use (6 atoms): 14 s on 4 vCPUs (AMD EPYC).", "Our DFT code, r²SCAN+rVV10 single point, 5 runs: from 8 s (6 atoms, 32 k-points, light settings) to 19 s (12 atoms, 16 k-points, spin-polarised, light settings) on 4 vCPUs (Intel Xeon), summing to 69 s.", "Our DFT code, r²SCAN+rVV10 relaxation, 3 runs (6 atoms): from 13 s (32 k-points, 4 steps) to 20 s (48 k-points, 6 steps) on 4 vCPUs (Intel Xeon), summing to 49 s.", "Our DFT code, r²SCAN+rVV10 relaxation (6 atoms, 180 k-points, 4 steps): 12 s on 16 vCPUs (Intel Xeon).", "Our DFT code, r²SCAN+rVV10 single point with band energies, 2 runs (6 atoms, 48 k-points): 13 s (bands at 23 k-points) and 16 s (bands at 109 k-points) on 4 vCPUs (Intel Xeon).", "Our DFT code, r²SCAN+rVV10+SOC single point with band energies (6 atoms, 32 k-points, bands at 12 k-points): 11 s on 16 vCPUs (Intel Xeon).", "Together these used 17 vCPU-minutes."]}}